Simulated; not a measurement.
{"formula": "Cu2(PO4)F", "space_group": "C2/c", "property": "lattice thermal conductivity", "of": {"temperature_K": 300}, "method": {"name": "the phonons' Boltzmann equation with three-phonon, four-phonon and isotope scattering but none by spins, and wave-like tunnelling between branches, on forces from r²SCAN", "program": "The DFT code, and phono3py 4.13, with our own scripts for the force constants, the four-phonon rates and the isotopes' scattering", "known_error": "In our test of r²SCAN near 300 K on 7 crystals with such strongly damped phonons, it was typically a factor of 1.4 from the measured value, and mostly too low. None of those was a metal or a magnet, or held hydrogen. Our first tests had four-phonon rates from the quartic constants alone. With this record's method, on r²SCAN's or r²SCAN+rVV10's forces from the DFT code, 68 crystals' conductivities near 300 K lay a median of 12% above their measured values, and missed them by a factor of 1.3 on average. Most of those have no molecular ion."}, "notes": ["The conductivity is a mean over directions, for the perfect lattice as it is at 0 K, whether or not that survives to this temperature.", "The force constants were fitted to the forces in 36 randomly displaced supercells, with Born charges found by perturbation theory with PBEsol+U, on the crystal as relaxed in that, with a U of 7 eV on Cu.", "The strongest bonds set the cubic forces' share, which says little of a loosely held atom.", "The carriers' medians are weighted by the heat that each mode carries, and that of the free path needn't be the product of the other two. These medians follow whichever modes still carry the heat, so more scattering can raise them.", "Branches are counted from the lowest at each wavevector.", "The phonons' mesh has 210 wavevectors, and a listed mode's share of the heat is that of all its equivalent wavevectors together. The modes nearest Γ also stand for the longer waves that the mesh misses, so their shares, and those of the lowest frequencies, depend on the mesh. The four-phonon rates are sampled at random, so the lifetime and share of a mode that is scattered mostly that way can be far off.", "Tunnelling between branches is in the conductivity, and is left out of the shares of the heat and of the medians.", "An element's sites are numbered in the order in which the structure lists them.", "The heat capacity and the diffusivity too are the vibrations' alone.", "Wavevectors q are in the reciprocal axes of the conventional cell.", "The remaining notes are on the crystal's structure and ground state.", "r²SCAN can choose the wrong magnetic order, or give one to a crystal that really has none."], "caution": "Some of these results are doubtful; see the notes after them.", "values": {"conductivity_W_per_m_K": 1.5, "conductivity_by_axis_W_per_m_K": {"a": 1.6, "b": 1.5, "c": 1.4}, "principal_conductivities_W_per_m_K": [1.3, 1.5, 1.6], "isotopically_pure_conductivity_W_per_m_K": 1.5, "conductivity_in_100_nm_grains_W_per_m_K": 1.4, "conductivity_by_axis_within_one_100_nm_grain_W_per_m_K": {"a": 1.5, "b": 1.5, "c": 1.4}, "frequency_below_which_heat_is_carried_in_100_nm_grains_cm-1": {"50%": 129, "90%": 368}, "percent_of_heat_by_the_lowest_three_branches_in_100_nm_grains": 29, "lattice_thermal_diffusivity_mm2_per_s": 0.53, "isochoric_heat_capacity_MJ_per_m3_K": 2.76, "heat_carriers": {"median_free_path_nm": 1.2, "median_speed_km_per_s": 1.9, "median_lifetime_ps": 0.81, "percent_of_heat_capacity_that_carries_half_the_heat": 4.7}, "frequency_below_which_heat_is_carried_cm-1": {"50%": 118, "90%": 364}, "percent_of_heat_by_frequency_cm-1": {"0 to 50": 27, "50 to 100": 17, "100 to 150": 15, "150 to 200": 14, "200 to 250": 10, "250 to 300": 4, "300 to 350": 2, "350 to 400": 7, "over 400": 5}, "percent_of_heat_by_branch": {"1": 11, "2": 16, "3": 6, "4": 6, "5": 1, "6": 1, "7 to 96": 58}, "modes_that_carry_the_most_heat": [{"branch": 2, "at": "q = (0, 0, 1/5)", "equivalent_wavevectors": 2, "frequency_cm-1": 28, "speed_km_per_s": 4.0, "lifetime_ps": 14, "percent_of_heat": 6.1}, {"branch": 3, "at": "q = (0, 0, 1/5)", "equivalent_wavevectors": 2, "frequency_cm-1": 45, "speed_km_per_s": 5.3, "lifetime_ps": 3.9, "percent_of_heat": 2.8}, {"branch": 1, "at": "q = (1/3, 0, 0)", "equivalent_wavevectors": 2, "frequency_cm-1": 29, "speed_km_per_s": 2.8, "lifetime_ps": 9.4, "percent_of_heat": 2.1}, {"branch": 4, "at": "q = (0, 1/7, 0)", "equivalent_wavevectors": 2, "frequency_cm-1": 54, "speed_km_per_s": 5.6, "lifetime_ps": 2.5, "percent_of_heat": 2.1}, {"branch": 1, "at": "q = (0, 0, 1/5)", "equivalent_wavevectors": 2, "frequency_cm-1": 23, "speed_km_per_s": 2.9, "lifetime_ps": 9.6, "percent_of_heat": 2.0}, {"branch": 1, "at": "q = (0, 1/7, 1/5)", "equivalent_wavevectors": 4, "frequency_cm-1": 36, "speed_km_per_s": 3.4, "lifetime_ps": 3.8, "percent_of_heat": 2.0}, {"branch": 2, "at": "q = (0, 1/7, 0)", "equivalent_wavevectors": 2, "frequency_cm-1": 25, "speed_km_per_s": 3.2, "lifetime_ps": 6.6, "percent_of_heat": 1.8}, {"branch": 2, "at": "q = (1/3, 0, 0)", "equivalent_wavevectors": 2, "frequency_cm-1": 37, "speed_km_per_s": 3.5, "lifetime_ps": 3.7, "percent_of_heat": 1.4}], "heat_capacity_weighted_anharmonic_linewidth_percent_of_frequency": 5.1, "cubic_forces_at_classical_thermal_displacements_percent_of_harmonic": 15, "four_phonon_percent_of_heat_carrying_phonons_scattering": 22, "tunnelling_percent_of_conductivity": 49}, "structure": {"cell": {"a": 12.71, "b": 6.179, "c": 10.051, "beta": 119.2}, "sites": [["Cu", "8f", 0.0618, 0.2422, 0.0026], ["Cu", "8f", 0.1524, 0.3832, 0.3489], ["P", "8f", 0.1717, 0.1082, 0.8013], ["O", "8f", 0.0769, 0.0738, 0.6349], ["O", "8f", 0.137, 0.3046, 0.8679], ["O", "8f", 0.1824, 0.0853, 0.402], ["O", "8f", 0.2041, 0.3466, 0.1889], ["F", "8f", 0.0256, 0.3794, 0.4042]], "relaxed_in": "r²SCAN", "starting_structure": "a measured one from the Crystallography Open Database"}, "ground_state": {"method": "r²SCAN", "program": "dft", "energy_above_hull_meV_per_atom": 0, "magnetic_order": "antiferromagnetic"}, "notes_on_the_results": {"notes": ["The isotopes' scattering is by Tamura's formula, with each atom's density of modes from our own sum over 10,416 wavevectors, in place of phono3py's widths.", "The four-phonon rates are our own sum of the golden rule. Beside the quartic constants, their amplitude has the cubic ones in second order, which cancel much of the quartic term where stiff bonds swing.", "Resonances, which the three-phonon rates already count, are subtracted from the four-phonon ones, and a rate that then falls below zero is set to zero.", "The direction of the lowest principal value lies 20° from the normal to a and b.", "The forces are those of the antiferromagnetic state that was calculated, at 0 K. Its spins then have less symmetry than the crystal, so the fit averages the force constants over their domains, and misses the harmonic forces by 1.2%. Heat that the spins carry is left out, and so is their scattering of phonons. That scattering would lower the lattice's part, above all where the spins are disordered. In our test at 300 K, MnF₂, MnO and MnTe, and NiO and Fe₂O₃ with a U, came out at 0.7 to 1.4 times their measured conductivities, but Cr₂O₃ at 3.4 times.", "The conductivity along a may not be converged, since the mesh of phonons has no more wavevectors along a than the coarser one that checks it.", "The conductivity would be 21% higher without four-phonon scattering, and unchanged in the relaxation-time approximation.", "Our own correction for the longest sound waves, which phono3py's mesh samples poorly, gives 6% of the conductivity.", "The grains' walls are taken to scatter every phonon. The conductivity in grains includes 0.72 W/(m K) of tunnelling, which was calculated again with the walls' scattering added to the modes' widths. The values by axis within one grain include tunnelling.", "Tunnelling isn't calculated again for the mean values without four-phonon scattering and with one isotope of each element, but is held at 0.72 W/(m K).", "By the fitted force constants, the lowest optical mode at Γ is 35 cm⁻¹, moving the atoms mostly along b, with 86% of its kinetic energy on Cu (79% on Cu1); and the lowest mode of the waves that double the cell, at q = (1, 0, 1/2), is 43 cm⁻¹, moving the atoms mostly along b, with 90% of its kinetic energy on Cu (86% on Cu1). Under 40 cm⁻¹ the fit can be off by tens of cm⁻¹, and can hide a weak instability. A mode can be low because its atoms are heavy, so these shares needn't show which atom is held most loosely.", "At 300 K its phonons are strongly damped. Heat then also shifts their frequencies, which is left out, and can change the value by a third or more.", "A separate calculation of its harmonic spectrum, by frozen waves, found no imaginary mode at its own wavevectors.", "The remaining notes are on the crystal's structure and ground state.", "Without a U, the gap in r²SCAN of a compound with moments on an open d shell can be several times too narrow."]}, "run_times": {"this_property": ["Drawing of randomly displaced supercells: 8 s on 4 vCPUs (AMD EPYC).", "r²SCAN single point, 40 runs (spin-polarised): from 90 s (256 atoms, 2 k-points) to 11 min (320 atoms, 2×2×2 k-mesh) on 16 vCPUs (AMD EPYC), summing to 2.2 h.", "PBEsol+U single point, 3 runs (64 atoms, spin-polarised): from 31 s (18 k-points) to 60 s (60 k-points) on 16 vCPUs (AMD EPYC), summing to 2.1 min.", "PBEsol+U search for the lowest filling of the orbitals (64 atoms, 6 k-points, spin-polarised, light settings): 2.0 min on 16 vCPUs (AMD EPYC).", "PBEsol+U relaxation (64 atoms, 18 k-points, spin-polarised, 7 steps): 63 s on 16 vCPUs (AMD EPYC).", "PBEsol+U single point with band energies, 2 runs (64 atoms, 60 k-points, spin-polarised): 2.3 min (bands at 61 k-points) and 2.7 min (bands at 82 k-points) on 16 vCPUs (AMD EPYC).", "PBEsol+U DFPT permittivity and Born charges with their ground state (64 atoms, 30 k-points, 48-point k-mesh for the field's response in a reduced basis, spin-polarised): 27 min on 32 vCPUs (AMD EPYC).", "phono3py and our own script, phonon Boltzmann transport with three-phonon scattering and randomly sampled four-phonon processes, after a fit of force constants to given forces (32 atoms, 210 three-phonon q-points): 24 min on 16 vCPUs (AMD EPYC).", "Together these used 58 vCPU-hours."]}}